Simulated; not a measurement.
{"formula": "MgSc2HfO6", "space_group": "R3", "property": "effective masses", "method": {"name": "r²SCAN without spin–orbit coupling or phonons, as the bare bands' conductivity masses, averaged over each edge's carriers at 300 K", "program": "The DFT code and BoltzTraP2 26.3.1"}, "notes": ["A carrier's mass is the harmonic mean over directions.", "The distance to the next band is the least at one k-point, among the states within 0.1 eV of the edge.", "Coordinates of k are in the reciprocal axes of the conventional cell.", "The remaining notes are on the crystal's structure and ground state.", "The gap in r²SCAN is typically 20 to 30% too narrow, by our tests."], "caution": "Some of these results are doubtful; see the notes after them.", "structure": {"cell": {"a": 5.311, "c": 14.216}, "sites": [["Mg", "3a", 0, 0, 0], ["Sc", "3a", 0, 0, 0.2129], ["Sc", "3a", 0, 0, 0.7102], ["Hf", "3a", 0, 0, 0.5005], ["O", "9b", 0.0061, 0.3057, 0.1057], ["O", "9b", 0.0371, 0.6669, 0.2709]], "relaxed_in": "r²SCAN", "starting_structure": "a calculated one from the Alexandria database"}, "values": {"electron_mass_mₑ": 3.8, "electron_masses_by_direction_mₑ": {"in the ab plane": 2.9, "along c": 9.7}, "electron_density_of_states_mass_mₑ": 14, "effective_density_of_conduction_states_at_300_K_per_cm3": 1.3e+21, "conduction_bottom_at": "near k = (0.18, 0.35, 0.31)", "distance_to_the_next_conduction_band_eV": 0.01, "hole_mass_mₑ": 6.3, "hole_masses_by_direction_mₑ": {"in the ab plane": 7.3, "along c": 4.9}, "hole_density_of_states_mass_mₑ": 18, "effective_density_of_valence_states_at_300_K_per_cm3": 1.9e+21, "valence_top_at": "near k = (0, 0, 0.29)", "distance_to_the_next_valence_band_eV": 0.0}, "ground_state": {"method": "r²SCAN", "program": "dft", "energy_above_hull_meV_per_atom": 49, "magnetic_order": "none"}, "notes_on_the_results": {"notes": ["HSE06 puts the valence top at Γ, so the holes' masses may differ from these."], "on_the_method": {"known_error": "We have no test on bands as narrow as its electrons' and holes', whose masses depend strongly on the functional, and whose real carriers often hop as small polarons."}}, "run_times": {"this_property": ["r²SCAN single point with band energies, 2 runs (10 atoms, 98 k-points): 7 s (bands at 2 k-points) and 17 s (bands at 78 k-points) on 4 vCPUs (AMD EPYC).", "r²SCAN single point with band energies, 4 runs (10 atoms, 98 k-points): from 10 s (bands at 289 k-points) to 15 s (bands at 320 k-points) on 16 vCPUs (AMD EPYC), summing to 51 s.", "BoltzTraP2, band interpolation and Boltzmann transport (10 atoms, 6 bands, 589 irreducible k-points): 11 s on 4 vCPUs (Intel Xeon).", "Together these used 16 vCPU-minutes."]}}